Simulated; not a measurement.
{"formula": "MnAs", "space_group": "P6_3/mmc", "property": "relaxed structure and ground state", "method": {"name": "PBE", "program": "VASP 6.6.1", "in_general": "The crystal is relaxed with density functional theory in VASP, a plane-wave PAW code, using PBE, a GGA functional, with spin. DFT starts from a learned potential's guess (PET-MAD or PET-OMat) where that lies near the starting structure, and from the starting structure too where the guess goes far. A few collinear magnetic orders are tried wherever a moment survives, and the relaxation keeps the starting symmetry unless such an order lowers it. All this is at 0 K, for perfectly ordered crystals, without zero-point energy, spin–orbit coupling, a Hubbard U or long-range dispersion forces. VASP gives the energies, forces and stresses, and our own optimiser moves the atoms and the cell, with the stress corrected for the finite cutoff.", "caveats": ["It is sometimes given in P6₃mc, a subgroup of this structure's P6₃/mmc."]}, "caution": "Some of these results are doubtful; see the notes after them.", "structure": {"cell": {"a": 3.667, "c": 5.502}, "sites": [["Mn", "2a", 0, 0, 0], ["As", "2c", "1/3", "2/3", 0.25]], "relaxed_in": "PBE", "starting_structure": "a measured one from the Crystallography Open Database", "before_relaxation": {"space_group": "P6_3/mmc", "cell": {"a": 3.71, "c": 5.691}, "sites": [["Mn", "2a", 0, 0, 0], ["As", "2c", "1/3", "2/3", 0.25]]}}, "values": {"volume_Å3_per_atom": 16.02, "density_g_per_cm3": 6.73, "formation_energy_eV_per_atom": -0.212, "band_gap_eV": 0.0, "magnetic_order": "ferromagnetic", "net_spin_moment_μB_per_formula_unit": 2.89, "largest_atomic_spin_moment_μB": 2.89}, "measured": ["Measured at an unlisted temperature: a = 3.710 Å and c = 5.691 Å (Wyckoff, Crystal Structures, volume 1, 1963; COD 9008898). That cell is probably in the old kX units, and so may be 0.2% too short. The relaxed volume is 5.5% smaller."], "notes_on_the_results": {"notes": ["Relaxed MnAs: space group P6_3/mmc, 4 atoms in the primitive cell, 16.02 Å³ per atom, 6.73 g/cm³", "Neighbours: Mn has 6 As at 2.52 Å and 2 Mn at 2.75 Å [MnAs₆ octahedron, angles 87 to 93°]. As has 6 Mn at 2.52 Å.", "Formation energy: −0.212 eV per atom, from α-Mn (space group I-43m, taken as ferrimagnetic, unlike the real metal) and grey As (space group R-3m).", "Magnetism: undecided, since the lowest states are too close to rank with confidence. One has opposed spins and no net moment, and the results here are for another, which is ferromagnetic, with a net moment of 2.89 μB per formula unit (μ₀M = 1.050 T). The moments within atomic spheres, whose radii are about 0.4 of each atom's shortest bond and so grow with it, are Mn 2.89, As −0.11 μB.", "This is the lowest state found from ten collinear starts. On the structure relaxed from parallel spins, rougher runs with fewer k-points give the states these energies in meV per Mn, by the share of Mn–Mn pairs that are opposed: parallel, 0; half at 2.75 Å, none at 3.67 Å and none at 6.35 Å, +3.9; none at 2.75 Å, 1/3 at 3.67 Å and 2/3 at 6.35 Å, +21; none at 2.75 Å, 2/3 at 3.67 Å and 2/3 at 6.35 Å, +51; all at 2.75 Å, none at 3.67 Å and none at 6.35 Å, +59. With each relaxed and with the full k-points, the best other state lies 2.1 meV per Mn higher. The best other state turns over less often than the simplest orders do, as with two layers up and two down, or unevenly, as with one spin in four. The lowest of those simplest orders lies at +28 meV per Mn with the full k-points. The list leaves out further states, from +52 up.", "Band gap (PBE): none, so it is a metal. The density of states at the Fermi level, averaged over about 0.1 eV, is 0.69 per eV per atom. Its spin polarisation is 27%, in favour of the minority spin."]}, "run_times": {"this_calculation": ["The learned potential PET-OMat, first guess at the structure, which DFT may not use (4 atoms): 8 s on 4 vCPUs (Intel Xeon).", "VASP, PBE single point, 11 runs: from 9 s (4 atoms, 486 k-points, light settings) to 2.4 min (8 atoms, 1,125 k-points, spin-polarised) on 16 vCPUs, summing to 10 min.", "VASP, PBE single point, 3 runs (16 atoms, 216 k-points, spin-polarised, light settings): 2.9 to 3.4 min each on 32 vCPUs (Intel Xeon), summing to 9.6 min.", "The learned potential PET-OMat, finite-difference Hessian to precondition DFT's relaxation, 6 runs: from 7 s (8 atoms) to 10 s (4 atoms) on 4 vCPUs (Intel Xeon), summing to 49 s.", "VASP, PBE relaxation, 6 runs (spin-polarised): from 87 s (4 atoms, 384 k-points, 5 steps) to 4.0 min (8 atoms, 144 k-points, 5 steps) on 16 vCPUs, summing to 16 min.", "VASP, PBE single point with band energies (4 atoms, 2,250 k-points, bands at 152 k-points, spin-polarised): 84 s on 16 vCPUs (AMD EPYC).", "Together these used 12 vCPU-hours."]}}